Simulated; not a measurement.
{"material": "amorphous Sc₁O₁.₂₉N₀.₁₄ on InAlAs₂", "family": "amorphous insulators on silicon, germanium and other cubic channels", "design": {"channel": "InAlAs2", "host": "Sc", "guest": null, "share": 0.3, "nitrogen": 0.1}, "what": "one periodic stack of amorphous Sc₁O₁.₂₉N₀.₁₄ and InAlAs₂(001), with two interfaces", "formula": "Al24In24Sc62As40N10O90", "method": "A stack is periodic, with two abrupt interfaces on InAlAs₂(001), and has no native oxide, interlayer, hydrogen or fixed charge. Both of the channel's faces end in Al and In. The insulator has just enough extra anions to take the electrons of the faces' cut bonds. The channel is an unstrained, ordered cell of eight atoms, and not a random alloy. The insulator was melted and quenched between the faces by the learned potential PET-MAD, with every mass set to 25 u, under restraints that keep the channel whole, its back bonds free of anions, the anions apart and the film unpolarised. Then r²SCAN relaxed it for up to about eight steps at one k-point, with the channel's inner planes held, and lined up the two sides by the potentials at their atoms. The insulator's edges are medians over 6 cells of the glass alone, which PET-MAD quenched and r²SCAN relaxed. They are from PBE0 with 1/ε∞ of exact exchange, in one snapshot of PET-MAD's zero-point and 300 K vibrations. The channel's edges are HSE06's at r²SCAN's lattice, with the valence edge raised as spin–orbit coupling raises r²SCAN's. The code is our DFT code, but for the channel's lattice and spin–orbit shift and the glass's ε∞, which are VASP's.", "check_against_measurements": {"summary": "This method failed its check, against internal photoemission from one group on 12 channels and photoemission from seven groups on silicon. Between channels, a change in the insulator's conduction edge over the channel's valence edge was 0.68 eV off (root mean square), where 0.5 was allowed and predicting no change gives 0.70. A change of insulator was 0.69 eV off for electrons, against 0.64, and 0.87 for holes, against 0.92. Without silica, both were about twice as far off as predicting no change. Against internal photoemission, the conduction edges of insulators other than silica lay 0.5 eV too low on silicon, on average, and 0.5 eV too high on germanium. Barriers for holes were 0.7 eV too high on average, and Al₂O₃'s and HfO₂'s on silicon 0.9 to 2.3 eV too high. Nine of the alloy channels weren't compared, SiGe among them. The channel's gap, which the barrier for electrons subtracts, is unchecked, as are the density, the permittivity and the bonds.", "properties": {}}, "caveats": ["The potential feels no long-range field, and it sets where the ions near the interface end up, and so the interface's dipole. Melting eight pairs again in r²SCAN moved their mean barriers by up to 0.7 eV, and the standard errors leave that out.", "A stack has a gap if r²SCAN gives it over 0.3 eV at its one k-point. The others are averaged in, and the mean is unsound if they are the majority.", "By our own rule, a cell is partly crystallised if its cations' strongest Bragg peak is over half a perfect crystal's. Glassy ones have 0.15 to 0.4 of it, and some lie between.", "The hybrid's gaps of these glasses can miss those of real films by about 2 eV either way. Silica's is 9.9 eV against a measured 8.9 (Afanas'ev and Stesmans, 2000)."], "this_stack": {"electron_barrier_ev": 1.772, "hole_barrier_ev": 1.922, "r2scan_gap_at_one_k_point_ev": 1.862}, "mean_of_all_stacks": {"electron_barrier_ev": 1.767, "hole_barrier_ev": 1.927, "percent_with_a_gap": 100.0}, "partly_crystallised": false, "strongest_bragg_peak_of_the_cations": 0.243, "mean_atom_of_the_channel_faces": {"bonds_to_insulator_anions": 2.125, "bonds_to_insulator_cations": 0.438, "bonds_along_the_face": 0.0, "share_with_under_four_bonds": 0.0}, "largest_force_left_ev_angstrom": 0.022, "quench_ps": 13.8, "structure_from_learned_potential": {"lattice_angstrom": [[11.771, 0.0, 0.0], [0.0, 11.771, 0.0], [0.0, 0.0, 33.221]], "sites_fractional": [["Al", 0.0118, 0.9998, 0.4427], ["In", 0.2297, 0.2222, 0.4395], ["Al", 0.0365, 0.5022, 0.4606], ["In", 0.2426, 0.7216, 0.4412], ["Al", 0.502, 0.0028, 0.451], ["In", 0.7085, 0.2105, 0.4412], ["Al", 0.518, 0.5153, 0.4474], ["In", 0.7351, 0.7435, 0.4431], ["As", 0.1101, 0.3749, 0.4002], ["As", 0.3834, 0.1113, 0.3993], ["As", 0.1157, 0.8657, 0.3993], ["As", 0.3934, 0.6181, 0.397], ["As", 0.6112, 0.3739, 0.4009], ["As", 0.8838, 0.1234, 0.3988], ["As", 0.6096, 0.8806, 0.4006], ["As", 0.891, 0.6195, 0.4051], ["Al", 0.9991, 0.2515, 0.3545], ["In", 0.2461, 0.9942, 0.3537], ["Al", 0.9932, 0.7442, 0.3558], ["In", 0.248, 0.4954, 0.3549], ["Al", 0.4948, 0.2467, 0.3553], ["In", 0.7477, 0.9971, 0.354], ["Al", 0.5001, 0.7517, 0.3545], ["In", 0.7548, 0.503, 0.3566], ["As", 0.1142, 0.125, 0.31], ["As", 0.3858, 0.375, 0.31], ["As", 0.1142, 0.625, 0.31], ["As", 0.3858, 0.875, 0.31], ["As", 0.6142, 0.125, 0.31], ["As", 0.8858, 0.375, 0.31], ["As", 0.6142, 0.625, 0.31], ["As", 0.8858, 0.875, 0.31], ["Al", 0.0, 0.0, 0.2657], ["In", 0.25, 0.25, 0.2657], ["Al", 0.0, 0.5, 0.2657], ["In", 0.25, 0.75, 0.2657], ["Al", 0.5, 0.0, 0.2657], ["In", 0.75, 0.25, 0.2657], ["Al", 0.5, 0.5, 0.2657], ["In", 0.75, 0.75, 0.2657], ["As", 0.1142, 0.375, 0.2214], ["As", 0.3858, 0.125, 0.2214], ["As", 0.1142, 0.875, 0.2214], ["As", 0.3858, 0.625, 0.2214], ["As", 0.6142, 0.375, 0.2214], ["As", 0.8858, 0.125, 0.2214], ["As", 0.6142, 0.875, 0.2214], ["As", 0.8858, 0.625, 0.2214], ["Al", 0.0, 0.25, 0.1772], ["In", 0.25, 0.0, 0.1772], ["Al", 0.0, 0.75, 0.1772], ["In", 0.25, 0.5, 0.1772], ["Al", 0.5, 0.25, 0.1772], ["In", 0.75, 0.0, 0.1772], ["Al", 0.5, 0.75, 0.1772], ["In", 0.75, 0.5, 0.1772], ["As", 0.1142, 0.125, 0.1329], ["As", 0.3858, 0.375, 0.1329], ["As", 0.1142, 0.625, 0.1329], ["As", 0.3858, 0.875, 0.1329], ["As", 0.6142, 0.125, 0.1329], ["As", 0.8858, 0.375, 0.1329], ["As", 0.6142, 0.625, 0.1329], ["As", 0.8858, 0.875, 0.1329], ["Al", 0.0003, 0.0004, 0.0869], ["In", 0.247, 0.2547, 0.0895], ["Al", 0.9997, 0.5044, 0.0886], ["In", 0.2509, 0.7489, 0.0859], ["Al", 0.4991, 0.0004, 0.0905], ["In", 0.7471, 0.2546, 0.0874], ["Al", 0.4994, 0.5033, 0.0849], ["In", 0.7528, 0.7491, 0.0868], ["As", 0.1222, 0.3886, 0.0457], ["As", 0.3889, 0.1314, 0.0489], ["As", 0.125, 0.8882, 0.0391], ["As", 0.3858, 0.6303, 0.0377], ["As", 0.6179, 0.3799, 0.0388], ["As", 0.8853, 0.1265, 0.0419], ["As", 0.6111, 0.8793, 0.0457], ["As", 0.8976, 0.6324, 0.0405], ["Al", 0.0043, 0.2632, 0.004], ["In", 0.2861, 0.0008, 0.9972], ["Al", 0.037, 0.7429, 0.9959], ["In", 0.2385, 0.515, 0.9912], ["Al", 0.49, 0.249, 0.9986], ["In", 0.7104, 0.0374, 0.0035], ["Al", 0.487, 0.7824, 0.9952], ["In", 0.7841, 0.4835, 0.9978], ["O", 0.808, 0.6346, 0.6399], ["O", 0.2822, 0.6594, 0.7946], ["O", 0.2702, 0.2997, 0.7718], ["Sc", 0.3646, 0.616, 0.845], ["O", 0.4662, 0.8667, 0.7905], ["O", 0.5531, 0.6555, 0.6314], ["Sc", 0.1792, 0.4343, 0.8655], ["Sc", 0.6524, 0.1178, 0.7065], ["Sc", 0.0321, 0.9984, 0.6717], ["O", 0.0308, 0.3472, 0.877], ["O", 0.9257, 0.565, 0.7231], ["Sc", 0.7688, 0.8278, 0.685], ["O", 0.4068, 0.318, 0.6541], ["O", 0.1572, 0.8147, 0.4998], ["N", 0.9313, 0.1175, 0.6394], ["O", 0.3985, 0.4648, 0.7331], ["O", 0.073, 0.6516, 0.6512], ["Sc", 0.8564, 0.4917, 0.6054], ["Sc", 0.2533, 0.4988, 0.7675], ["O", 0.7851, 0.8447, 0.6202], ["O", 0.9196, 0.9801, 0.7911], ["Sc", 0.3122, 0.8553, 0.5211], ["O", 0.9102, 0.3617, 0.9812], ["O", 0.3519, 0.9843, 0.5615], ["O", 0.1422, 0.019, 0.5539], ["Sc", 0.8091, 0.6635, 0.7676], ["N", 0.6878, 0.0769, 0.5675], ["Sc", 0.8335, 0.1253, 0.7808], ["O", 0.3928, 0.3193, 0.9684], ["O", 0.7669, 0.1542, 0.8366], ["Sc", 0.0546, 0.9142, 0.761], ["N", 0.787, 0.4381, 0.8588], ["O", 0.3134, 0.2159, 0.4955], ["O", 0.3415, 0.8518, 0.6466], ["Sc", 0.4834, 0.2592, 0.5041], ["O", 0.8046, 0.1588, 0.4929], ["Sc", 0.5938, 0.1546, 0.8266], ["O", 0.4268, 0.9037, 0.972], ["O", 0.4842, 0.0713, 0.6308], ["Sc", 0.961, 0.7702, 0.6231], ["Sc", 0.0277, 0.1244, 0.5849], ["Sc", 0.0922, 0.3777, 0.5505], ["Sc", 0.1728, 0.5523, 0.611], ["N", 0.9831, 0.7446, 0.559], ["O", 0.7481, 0.595, 0.5634], ["O", 0.1704, 0.8051, 0.7204], ["O", 0.2051, 0.6207, 0.8718], ["Sc", 0.575, 0.7643, 0.8173], ["O", 0.2271, 0.0652, 0.6424], ["Sc", 0.5977, 0.6395, 0.9111], ["Sc", 0.2685, 0.6971, 0.6862], ["Sc", 0.0285, 0.7077, 0.7133], ["O", 0.6813, 0.2147, 0.6538], ["O", 0.1436, 0.6609, 0.9728], ["Sc", 0.7592, 0.2331, 0.5479], ["Sc", 0.4655, 0.0276, 0.7661], ["O", 0.5066, 0.6068, 0.5482], ["O", 0.2421, 0.2258, 0.6982], ["O", 0.745, 0.7186, 0.8981], ["O", 0.9741, 0.7935, 0.9516], ["Sc", 0.8855, 0.8478, 0.8306], ["O", 0.5718, 0.1397, 0.9745], ["O", 0.3424, 0.965, 0.7314], ["O", 0.4461, 0.4368, 0.4856], ["O", 0.5511, 0.3178, 0.8206], ["O", 0.328, 0.0953, 0.9426], ["O", 0.5975, 0.4925, 0.6902], ["Sc", 0.3089, 0.8175, 0.7646], ["O", 0.7288, 0.5164, 0.9385], ["Sc", 0.264, 0.2612, 0.9361], ["O", 0.1674, 0.5716, 0.7183], ["N", 0.7037, 0.692, 0.7208], ["O", 0.567, 0.4924, 0.878], ["Sc", 0.7849, 0.0211, 0.6175], ["Sc", 0.0793, 0.6769, 0.913], ["O", 0.5446, 0.8285, 0.5735], ["Sc", 0.8323, 0.8447, 0.9237], ["O", 0.4551, 0.1923, 0.5602], ["N", 0.9771, 0.7176, 0.862], ["Sc", 0.8539, 0.5895, 0.8844], ["O", 0.7376, 0.9736, 0.946], ["O", 0.0376, 0.3705, 0.4891], ["O", 0.0871, 0.5056, 0.8032], ["O", 0.1622, 0.5831, 0.4673], ["O", 0.9613, 0.5863, 0.4971], ["O", 0.9365, 0.949, 0.4844], ["O", 0.7456, 0.7706, 0.8106], ["O", 0.9295, 0.2695, 0.7964], ["Sc", 0.9477, 0.4297, 0.7746], ["O", 0.166, 0.8548, 0.8003], ["Sc", 0.7619, 0.5489, 0.6905], ["Sc", 0.4803, 0.4974, 0.646], ["Sc", 0.7856, 0.9833, 0.5198], ["O", 0.4636, 0.9098, 0.4898], ["O", 0.537, 0.4089, 0.5998], ["Sc", 0.8783, 0.2908, 0.856], ["O", 0.4926, 0.7167, 0.8668], ["O", 0.4776, 0.1442, 0.7146], ["O", 0.0899, 0.1169, 0.4628], ["O", 0.6021, 0.6255, 0.4672], ["O", 0.3307, 0.6018, 0.6368], ["N", 0.7287, 0.8082, 0.5062], ["Sc", 0.6846, 0.3874, 0.9056], ["Sc", 0.046, 0.4709, 0.6865], ["O", 0.3217, 0.4597, 0.827], ["O", 0.7607, 0.3724, 0.582], ["O", 0.7889, 0.2438, 0.9086], ["N", 0.1712, 0.2428, 0.5809], ["Sc", 0.1035, 0.6891, 0.8179], ["O", 0.5649, 0.1287, 0.4698], ["Sc", 0.2796, 0.1422, 0.5485], ["O", 0.951, 0.236, 0.547], ["O", 0.2737, 0.7719, 0.5724], ["Sc", 0.4174, 0.7396, 0.6069], ["O", 0.0365, 0.3498, 0.7281], ["O", 0.9037, 0.9962, 0.5633], ["Sc", 0.3612, 0.5525, 0.5215], ["O", 0.7039, 0.9823, 0.6775], ["O", 0.8042, 0.1857, 0.7235], ["Sc", 0.6267, 0.4658, 0.5542], ["O", 0.9745, 0.7481, 0.7742], ["O", 0.8786, 0.4166, 0.6617], ["Sc", 0.6786, 0.7186, 0.6005], ["Sc", 0.0231, 0.3868, 0.9349], ["Sc", 0.5337, 0.2391, 0.6203], ["O", 0.5529, 0.6044, 0.7945], ["O", 0.3976, 0.708, 0.7221], ["Sc", 0.0297, 0.901, 0.5343], ["Sc", 0.4843, 0.0385, 0.9355], ["Sc", 0.3694, 0.2894, 0.8242], ["O", 0.5503, 0.6958, 0.9615], ["N", 0.2108, 0.5214, 0.5508], ["Sc", 0.6421, 0.4658, 0.821], ["O", 0.8471, 0.9482, 0.8773], ["O", 0.9764, 0.5492, 0.9223], ["O", 0.4272, 0.1285, 0.8108], ["Sc", 0.5191, 0.0132, 0.5755], ["O", 0.7807, 0.497, 0.7785], ["N", 0.9412, 0.8483, 0.6896], ["Sc", 0.3661, 0.0228, 0.6754], ["O", 0.2766, 0.2877, 0.8749], ["O", 0.6405, 0.079, 0.7712], ["O", 0.3672, 0.7068, 0.4946], ["Sc", 0.1354, 0.2187, 0.7427], ["O", 0.0679, 0.9027, 0.6212], ["Sc", 0.229, 0.9244, 0.6048], ["Sc", 0.238, 0.2638, 0.6385], ["Sc", 0.5274, 0.6014, 0.7333], ["Sc", 0.8449, 0.2474, 0.6695], ["Sc", 0.7472, 0.0826, 0.8966], ["Sc", 0.1092, 0.6532, 0.5242], ["Sc", 0.5518, 0.7487, 0.5112], ["Sc", 0.851, 0.6837, 0.5259], ["O", 0.192, 0.4363, 0.9322], ["O", 0.0116, 0.4824, 0.5875], ["O", 0.638, 0.3266, 0.5177], ["O", 0.1627, 0.4147, 0.6468], ["O", 0.5784, 0.0804, 0.8844], ["O", 0.0995, 0.2423, 0.9633], ["Sc", 0.9689, 0.2169, 0.4874], ["O", 0.0739, 0.0622, 0.7287], ["Sc", 0.3856, 0.2973, 0.7179]]}, "structure_after_r2scan": {"lattice_angstrom": [[11.771, 0.0, 0.0], [0.0, 11.771, 0.0], [0.0, 0.0, 33.221]], "sites_fractional": [["Al", 0.0068, 0.9983, 0.4414], ["In", 0.2254, 0.2189, 0.4412], ["Al", 0.0456, 0.4925, 0.4631], ["In", 0.2376, 0.7166, 0.4417], ["Al", 0.4979, 0.9981, 0.4513], ["In", 0.7039, 0.2061, 0.4415], ["Al", 0.5152, 0.5069, 0.4468], ["In", 0.7298, 0.7387, 0.4439], ["As", 0.1109, 0.3737, 0.4009], ["As", 0.3804, 0.1109, 0.4], ["As", 0.1131, 0.862, 0.3993], ["As", 0.3918, 0.6177, 0.3975], ["As", 0.6116, 0.37, 0.4004], ["As", 0.8806, 0.1247, 0.3987], ["As", 0.6073, 0.8777, 0.4009], ["As", 0.89, 0.6196, 0.4058], ["Al", 0.998, 0.2512, 0.3548], ["In", 0.2447, 0.9924, 0.3542], ["Al", 0.9901, 0.7425, 0.3557], ["In", 0.2482, 0.4953, 0.3551], ["Al", 0.4931, 0.2449, 0.3555], ["In", 0.7463, 0.995, 0.3543], ["Al", 0.4984, 0.7501, 0.3546], ["In", 0.7552, 0.5029, 0.3571], ["As", 0.1142, 0.125, 0.31], ["As", 0.3858, 0.375, 0.31], ["As", 0.1142, 0.625, 0.31], ["As", 0.3858, 0.875, 0.31], ["As", 0.6142, 0.125, 0.31], ["As", 0.8858, 0.375, 0.31], ["As", 0.6142, 0.625, 0.31], ["As", 0.8858, 0.875, 0.31], ["Al", 0.0, 0.0, 0.2657], ["In", 0.25, 0.25, 0.2657], ["Al", 0.0, 0.5, 0.2657], ["In", 0.25, 0.75, 0.2657], ["Al", 0.5, 0.0, 0.2657], ["In", 0.75, 0.25, 0.2657], ["Al", 0.5, 0.5, 0.2657], ["In", 0.75, 0.75, 0.2657], ["As", 0.1142, 0.375, 0.2214], ["As", 0.3858, 0.125, 0.2214], ["As", 0.1142, 0.875, 0.2214], ["As", 0.3858, 0.625, 0.2214], ["As", 0.6142, 0.375, 0.2214], ["As", 0.8858, 0.125, 0.2214], ["As", 0.6142, 0.875, 0.2214], ["As", 0.8858, 0.625, 0.2214], ["Al", 0.0, 0.25, 0.1772], ["In", 0.25, 0.0, 0.1772], ["Al", 0.0, 0.75, 0.1772], ["In", 0.25, 0.5, 0.1772], ["Al", 0.5, 0.25, 0.1772], ["In", 0.75, 0.0, 0.1772], ["Al", 0.5, 0.75, 0.1772], ["In", 0.75, 0.5, 0.1772], ["As", 0.1142, 0.125, 0.1329], ["As", 0.3858, 0.375, 0.1329], ["As", 0.1142, 0.625, 0.1329], ["As", 0.3858, 0.875, 0.1329], ["As", 0.6142, 0.125, 0.1329], ["As", 0.8858, 0.375, 0.1329], ["As", 0.6142, 0.625, 0.1329], ["As", 0.8858, 0.875, 0.1329], ["Al", 0.0013, 0.9984, 0.0867], ["In", 0.247, 0.2541, 0.09], ["Al", 0.0005, 0.5032, 0.0883], ["In", 0.2515, 0.7476, 0.0857], ["Al", 0.5002, 0.9992, 0.0907], ["In", 0.7474, 0.2538, 0.0875], ["Al", 0.4993, 0.5037, 0.085], ["In", 0.7534, 0.7486, 0.0871], ["As", 0.1222, 0.3856, 0.0458], ["As", 0.3873, 0.1284, 0.0499], ["As", 0.1246, 0.8841, 0.0384], ["As", 0.3851, 0.6278, 0.0374], ["As", 0.6163, 0.3788, 0.0394], ["As", 0.8837, 0.1235, 0.0422], ["As", 0.6117, 0.878, 0.0459], ["As", 0.8969, 0.6307, 0.0407], ["Al", 0.003, 0.26, 0.0049], ["In", 0.2894, 0.9958, 0.998], ["Al", 0.0376, 0.7346, 0.9955], ["In", 0.2419, 0.504, 0.9908], ["Al", 0.4833, 0.2498, 0.0003], ["In", 0.7058, 0.0397, 0.0037], ["Al", 0.4904, 0.779, 0.9955], ["In", 0.7845, 0.4799, 0.9985], ["O", 0.8013, 0.6333, 0.6409], ["O", 0.2795, 0.6465, 0.7934], ["O", 0.2636, 0.2868, 0.7727], ["Sc", 0.3649, 0.6041, 0.843], ["O", 0.464, 0.8533, 0.7912], ["O", 0.5481, 0.6402, 0.6293], ["Sc", 0.1801, 0.4244, 0.8659], ["Sc", 0.6481, 0.1091, 0.7076], ["Sc", 0.0131, 0.9879, 0.6747], ["O", 0.0325, 0.3363, 0.8769], ["O", 0.9198, 0.5569, 0.7237], ["Sc", 0.7602, 0.8144, 0.6847], ["O", 0.401, 0.3012, 0.6545], ["O", 0.1501, 0.807, 0.4989], ["N", 0.9189, 0.1079, 0.6403], ["O", 0.3932, 0.4498, 0.7325], ["O", 0.0667, 0.6469, 0.6508], ["Sc", 0.8496, 0.4877, 0.6057], ["Sc", 0.2483, 0.4874, 0.7664], ["O", 0.7761, 0.8423, 0.6207], ["O", 0.9166, 0.9672, 0.7929], ["Sc", 0.3046, 0.8501, 0.5206], ["O", 0.9089, 0.3578, 0.9823], ["O", 0.3459, 0.9738, 0.5616], ["O", 0.1361, 0.007, 0.5547], ["Sc", 0.808, 0.6531, 0.7677], ["N", 0.6814, 0.0703, 0.5668], ["Sc", 0.8334, 0.1134, 0.7805], ["O", 0.379, 0.3225, 0.9734], ["O", 0.7672, 0.1434, 0.8364], ["Sc", 0.0517, 0.9016, 0.7625], ["N", 0.7902, 0.4271, 0.8591], ["O", 0.3064, 0.209, 0.4974], ["O", 0.3376, 0.8352, 0.6454], ["Sc", 0.4767, 0.2509, 0.5045], ["O", 0.7978, 0.1565, 0.493], ["Sc", 0.5929, 0.1459, 0.8265], ["O", 0.4294, 0.9005, 0.9726], ["O", 0.4935, 0.0512, 0.6297], ["Sc", 0.9549, 0.767, 0.6229], ["Sc", 0.0166, 0.1113, 0.5857], ["Sc", 0.0857, 0.3674, 0.5521], ["Sc", 0.1662, 0.5415, 0.6119], ["N", 0.9761, 0.7394, 0.5594], ["O", 0.7417, 0.59, 0.5635], ["O", 0.1665, 0.7955, 0.7207], ["O", 0.2055, 0.6092, 0.8713], ["Sc", 0.5733, 0.7502, 0.8177], ["O", 0.2452, 0.0591, 0.64], ["Sc", 0.5987, 0.6286, 0.9123], ["Sc", 0.2656, 0.691, 0.6849], ["Sc", 0.0254, 0.6974, 0.7132], ["O", 0.6792, 0.1948, 0.6521], ["O", 0.1438, 0.651, 0.9733], ["Sc", 0.7531, 0.228, 0.5482], ["Sc", 0.4654, 0.0142, 0.7661], ["O", 0.4902, 0.5947, 0.5474], ["O", 0.2275, 0.2197, 0.6991], ["O", 0.7454, 0.7095, 0.8995], ["O", 0.9726, 0.7835, 0.9514], ["Sc", 0.8831, 0.8352, 0.8324], ["O", 0.5683, 0.144, 0.9754], ["O", 0.3467, 0.9488, 0.7301], ["O", 0.4385, 0.4265, 0.4833], ["O", 0.5493, 0.3083, 0.8206], ["O", 0.331, 0.0942, 0.9442], ["O", 0.5934, 0.4818, 0.6905], ["Sc", 0.3075, 0.8062, 0.7642], ["O", 0.7298, 0.5075, 0.9392], ["Sc", 0.2596, 0.2553, 0.9373], ["O", 0.1618, 0.5622, 0.7177], ["N", 0.6964, 0.6808, 0.7224], ["O", 0.5719, 0.4787, 0.8795], ["Sc", 0.765, 0.0198, 0.6208], ["Sc", 0.0805, 0.6671, 0.913], ["O", 0.5372, 0.8148, 0.5722], ["Sc", 0.8262, 0.8368, 0.9266], ["O", 0.4484, 0.1816, 0.5615], ["N", 0.9779, 0.7048, 0.8618], ["Sc", 0.8547, 0.5815, 0.8841], ["O", 0.7291, 0.9696, 0.9468], ["O", 0.0376, 0.3601, 0.4901], ["O", 0.0847, 0.4951, 0.8021], ["O", 0.1737, 0.5716, 0.4712], ["O", 0.9654, 0.5795, 0.4971], ["O", 0.9299, 0.9487, 0.4828], ["O", 0.7444, 0.7535, 0.8127], ["O", 0.9319, 0.2567, 0.7957], ["Sc", 0.9436, 0.4202, 0.7747], ["O", 0.1661, 0.8429, 0.8006], ["Sc", 0.7566, 0.541, 0.6904], ["Sc", 0.4735, 0.4836, 0.6471], ["Sc", 0.7796, 0.9772, 0.52], ["O", 0.4599, 0.9063, 0.4904], ["O", 0.5316, 0.3956, 0.6012], ["Sc", 0.8812, 0.2794, 0.8555], ["O", 0.4938, 0.702, 0.8675], ["O", 0.4737, 0.1325, 0.7147], ["O", 0.0879, 0.111, 0.4631], ["O", 0.5982, 0.6167, 0.4677], ["O", 0.3253, 0.5893, 0.637], ["N", 0.7254, 0.8002, 0.5067], ["Sc", 0.6908, 0.3766, 0.9065], ["Sc", 0.0397, 0.4612, 0.6865], ["O", 0.3208, 0.448, 0.8265], ["O", 0.7546, 0.3676, 0.5827], ["O", 0.797, 0.2337, 0.9088], ["N", 0.1613, 0.231, 0.5821], ["Sc", 0.1034, 0.6764, 0.8172], ["O", 0.5608, 0.1241, 0.4702], ["Sc", 0.2728, 0.1327, 0.5503], ["O", 0.9435, 0.2279, 0.5481], ["O", 0.2624, 0.7617, 0.5712], ["Sc", 0.4099, 0.7187, 0.6036], ["O", 0.0291, 0.3421, 0.728], ["O", 0.8994, 0.9884, 0.5624], ["Sc", 0.3456, 0.5418, 0.5168], ["O", 0.695, 0.9696, 0.6808], ["O", 0.7994, 0.1798, 0.7238], ["Sc", 0.6173, 0.4598, 0.5558], ["O", 0.9737, 0.7371, 0.7749], ["O", 0.8707, 0.4118, 0.662], ["Sc", 0.6735, 0.7134, 0.6004], ["Sc", 0.0193, 0.3787, 0.9345], ["Sc", 0.5266, 0.2245, 0.6191], ["O", 0.5427, 0.5908, 0.7959], ["O", 0.3935, 0.6943, 0.7216], ["Sc", 0.0222, 0.8962, 0.5321], ["Sc", 0.4878, 0.0373, 0.9364], ["Sc", 0.3672, 0.278, 0.8241], ["O", 0.5561, 0.6917, 0.9626], ["N", 0.2051, 0.5107, 0.552], ["Sc", 0.6402, 0.4549, 0.8222], ["O", 0.8447, 0.9355, 0.8794], ["O", 0.9754, 0.5405, 0.9224], ["O", 0.4274, 0.1178, 0.8104], ["Sc", 0.5142, 0.0, 0.5731], ["O", 0.7774, 0.4881, 0.7798], ["N", 0.9312, 0.8374, 0.6915], ["Sc", 0.3745, 0.001, 0.6729], ["O", 0.2779, 0.2792, 0.8759], ["O", 0.6392, 0.0683, 0.7716], ["O", 0.3631, 0.7039, 0.4946], ["Sc", 0.1248, 0.2098, 0.7444], ["O", 0.063, 0.9008, 0.6248], ["Sc", 0.2237, 0.9149, 0.6051], ["Sc", 0.2328, 0.2514, 0.6394], ["Sc", 0.5219, 0.5881, 0.734], ["Sc", 0.8372, 0.2414, 0.6694], ["Sc", 0.7493, 0.0743, 0.8962], ["Sc", 0.1068, 0.6496, 0.5267], ["Sc", 0.5425, 0.738, 0.511], ["Sc", 0.8472, 0.6741, 0.5251], ["O", 0.1889, 0.4283, 0.9319], ["O", 0.0046, 0.4758, 0.5883], ["O", 0.6282, 0.3218, 0.5195], ["O", 0.1559, 0.4043, 0.647], ["O", 0.5794, 0.0792, 0.8854], ["O", 0.0966, 0.2355, 0.964], ["Sc", 0.9647, 0.2075, 0.489], ["O", 0.0643, 0.052, 0.7304], ["Sc", 0.3761, 0.2814, 0.7179]]}, "definitions": "The barrier for holes is the channel's valence edge less the insulator's, and that for electrons is the insulator's conduction edge less the channel's. By our own rule, the glass's valence edge passes over one filled level for every 20 anions, which in oxides usually puts it 0.2 to 0.7 eV under the highest, and with nitrogen can put it further. Its conduction edge passes over up to as many empty levels that are spread over fewer than ten atoms.", "run_times": ["r²SCAN and HSE06 on the channel's crystal in our DFT code (8 atoms): 322 s on 16 vCPUs (Intel Xeon).", "melt, quench and vibrations of the glass with PET-MAD, 6 runs (107 atoms): 2,250 to 2,379 s each on 4 vCPUs (AMD EPYC).", "r²SCAN relaxation of the glass in our DFT code, 6 runs (107 atoms): 133 to 619 s each on 16 vCPUs (AMD EPYC, Intel Xeon).", "levels of the glass in our DFT code, once with HSE06 and twice with dielectric-dependent PBE0, 6 runs (107 atoms): 190 to 621 s each on 16 vCPUs (AMD EPYC, Intel Xeon).", "melt and quench of the insulator on the channel with PET-MAD, 10 runs (250 atoms): 735 to 2,441 s each on 16 vCPUs (AMD EPYC, Intel Xeon).", "r²SCAN relaxation of the stack in our DFT code, 10 runs (250 atoms): 259 to 1,109 s each on 16 vCPUs (AMD EPYC, Intel Xeon)."]}